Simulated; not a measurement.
{"formula": "BaSb2F8", "space_group": "C2/m", "property": "effective masses", "method": {"name": "r²SCAN+rVV10 without spin–orbit coupling or phonons, as the bare bands' conductivity masses, averaged over each edge's carriers at 300 K", "program": "The DFT code and BoltzTraP2 26.3.1", "known_error": "In our tests against HSE06 with spin–orbit coupling, r²SCAN's mean masses were 8% off for the electrons of 12 semiconductors and 13% off for the holes of nine, which were mostly too light."}, "notes": ["A carrier's mass is the harmonic mean over directions.", "The distance to the next band is the least at one k-point, among the states within 0.1 eV of the edge.", "Spin–orbit coupling on its heavy atoms can change the masses markedly.", "Coordinates of k are in the reciprocal axes of the conventional cell.", "The remaining notes are on the crystal's structure and ground state.", "The gap of a halide in r²SCAN+rVV10 is typically 25 to 35% too narrow, by our tests."], "caution": "The crystal's structure or ground state is in some doubt; see the notes after the results.", "structure": {"cell": {"a": 11.648, "b": 6.778, "c": 4.366, "beta": 100.46}, "sites": [["Ba", "2a", 0, 0, 0], ["Sb", "4i", 0.3399, 0, 0.518], ["F", "4i", 0.2313, 0, 1.1137], ["F", "4i", 0.4524, 0, 0.2225], ["F", "8j", 0.1234, 0.1975, 0.5347]], "relaxed_in": "r²SCAN+rVV10", "starting_structure": "a calculated one from the Alexandria database"}, "values": {"electron_mass_mₑ": 0.99, "electron_masses_by_direction_mₑ": {"at 11° from the normal to the bc plane": 0.77, "at 11° from c": 0.78, "along b": 2.2}, "electron_density_of_states_mass_mₑ": 1.1, "effective_density_of_conduction_states_at_300_K_per_cm3": 2.7e+19, "conduction_bottom_at": "zone-boundary point k = (1, 0, 0)", "distance_to_the_next_conduction_band_eV": 1.08, "hole_mass_mₑ": 3.0, "hole_masses_by_direction_mₑ": {"along b": 1.5, "at 7° from c": 3.1, "at 7° from the normal to the bc plane": 22}, "hole_density_of_states_mass_mₑ": 6.0, "effective_density_of_valence_states_at_300_K_per_cm3": 3.7e+20, "valence_top_at": "near k = (0.17, 0.48, −0.48)", "distance_to_the_next_valence_band_eV": 0.01}, "ground_state": {"method": "r²SCAN+rVV10", "program": "dft", "energy_above_hull_meV_per_atom": 43, "magnetic_order": "none"}, "notes_on_the_results": {"notes": ["The remaining notes are on the crystal's structure and ground state.", "The crystal's relaxation moved far from the starting structure.", "The crystal's strongest bonds, judged by their lengths, formed layers before its relaxation, and now form a three-dimensional network."]}, "run_times": {"this_property": ["r²SCAN+rVV10 single point with band energies, 5 runs (11 atoms, 60 k-points): from 10 s (bands at 88 k-points) to 19 s (bands at 300 k-points) on 16 vCPUs (AMD EPYC), summing to 70 s.", "r²SCAN+rVV10 single point with band energies (11 atoms, 60 k-points, bands at 1 k-point): 8 s on 4 vCPUs (AMD EPYC).", "BoltzTraP2, band interpolation and Boltzmann transport (11 atoms, 3 bands, 617 irreducible k-points): 7 s on 4 vCPUs (AMD EPYC).", "Together these used 20 vCPU-minutes."]}}